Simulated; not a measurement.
{"step": "Ti(C6H6)2* → Ti(C6H6)* + C6H6*", "covered_by": "N(CH3)2*, 7 in the cell, or 3.9 a nm²", "abbreviations": {"C6H6": "benzene, C6H6"}, "face": "C54-TiSi₂(111)", "about": "Part of a network of reactions for the thermal atomic layer deposition of TiSi2 on itself. The slab was cut from the crystal at rev-vdW-DF2's lattice (a = 4.805, b = 8.267, c = 8.541 Å), and is 6.9 Å thick, with its lowest 42% of atoms held and Si outermost. In rev-vdW-DF2 it had the lowest surface energy of 26 endings of 9 low-index faces that aren't polar, each in its smallest cell, at chemical potentials midway between those of the film's equilibria with its two neighbouring solids. In rev-vdW-DF2's tests of this slab with Cl, CO and an adatom, a finer k-mesh than the energies' moved an energy of adsorption by up to 0.01 eV (1.1%), a wider cell (where the site was the same) by 0.006 eV (0.5%), and more held layers by 0.04 eV (3.5%), where the percentages are of those energies' mean size. The film is taken to be this form of the crystal, though it may grow in another, or be amorphous.", "method": "Plane-wave PAW DFT in our DFT code. rev-vdW-DF2 made the structures and vibrations, from starts that learned potentials proposed, and r²SCAN+rVV10, optB88-vdW and RPBE are single points on those structures. optB88-vdW is close kin to rev-vdW-DF2, so their agreement shows little. RPBE has no dispersion, so it binds large fragments too weakly, to the slab and to each other. A star marks what is adsorbed. Energies are electronic, with no zero-point energy unless they say so. PET-MAD ran with D3 dispersion. The slab is Ti32Si64, with its lowest 40 atoms held, in a cell of 1.82 nm² by 27.5 Å, with a dipole correction. Its k-mesh is 2×2 shifted for structures and 2×2 shifted for energies, which are extrapolated from a Gaussian smearing of 0.2 eV. Each energy had a search for lower electronic states. rev-vdW-DF2's also tested for a magnet, and the other methods have spin only where it found one. In a bond or a structure the slab's atoms are marked (s) and the layer's (l), and z is from the slab's highest atom under the layer alone. Atoms count as bonded within 1.22 times the sum of their covalent radii plus 0.1 Å, and hollows of different stacking aren't told apart. Wavenumbers are with the slab held still, so by the reduced mass the stretch of a bond to one of its atoms is too low, by up to about half where that atom is much the lighter. The layer is held still too, so the stretch of a heavy atom's bond to one of its light atoms can be several times too low. The layer's copies are spectators, and whatever the equation names is added to them. Every structure has that same count, which stay whole on the slab but are arranged anew, and its energy is taken against the layer alone, as its own search arranged it, which needn't be the lowest way. What is added can squeeze the spectators into the rest of a small cell, which can cost more than on a wide face at this coverage. Only a metal atom that is added, bare or in a complex, may bond to spectators, and not if one of its ligands is their like. Any other bond to one counts as another species, and so as another step. Whether such a layer would form, or last at a process's temperature, isn't tested here. Each reactant and product is at its lowest found, in a cell of its own with the whole layer. But Ti(C6H6)2* was sought by landing the free molecule, so a lower form may lie behind a barrier. A path may pass through such a form, and the values still count from the given one.", "the_layer_alone_in_rev-vdW-DF2": {"copies_by_their_bonds": {"N to 1 Si and 1 Ti": 5, "N to 1 Si": 2}}, "search": "The learned potential PET-MAD began 64 scans, tried tops in 64 further arrangements of the spectators, and refined the lowest. DFT tried 2 of its lowest paths, and a lower one may exist. Moves between sites, of the spectators too, are taken to be faster than the step.", "known_errors": ["Against 15 barriers of small molecules on Ru, Rh, Ir and NiAl, derived from measurements (three are those of functionals that match molecular beams, one of them RPBE), the mean absolute error was 0.41 eV (46% of the mean size) in rev-vdW-DF2, 0.50 (55%) in r²SCAN+rVV10, 0.35 (39%) in optB88-vdW and 0.16 (18%) in RPBE. On average rev-vdW-DF2 put the 7 from the gas 0.56 eV (77%) too low, the 5 splittings on the surface 0.29 eV (31%) too low and the 3 recombinations 0.28 eV (22%) too high. In rev-vdW-DF2, 29 differences between them of over 0.2 eV (0.87 on average) were 58% off, and 86% had the right sign. So rev-vdW-DF2 missed our pass mark (0.2 eV and 25%, with differences under 50% off and 85% right in sign). RPBE met it. Trends between faces are barely tested. No measured case had a halogen, a precursor or a large ligand, or was on Mo or a silicide.", "In all 26 whole reactions that were checked against tabulated enthalpies (of metal halides, carbonyls and RuO₄), all four methods put the way from the gaseous precursor to the film too far uphill, by a mean 1.6 to 1.9 eV a molecule (47% to 57% of the mean size). Their spread doesn't show this error, and how it's shared among the steps is unknown.", "That check is of clean faces. Among spectators only two values were checked, water's binding among O on Ru and CO's barrier to burning among O on Rh (with 0.44 of a layer, against the measured 0.5), and the mean absolute error was 0.18 eV (20% of the mean size) in rev-vdW-DF2, 0.33 (37%) in r²SCAN+rVV10, 0.18 (21%) in optB88-vdW and 0.27 (30%) in RPBE. These are too few for a pass.", "A lower arrangement may exist. A fragment that is no step's reactant has seldom had such a start.", "Of 161 random states and tops on covered faces, a search twice as long from another seed found one lower by over 0.1 eV for 29 (18%), by 1.12 eV at most, and only a higher one for 25. It found one for 1 of the 2 that had none.", "In 14 random cases with no spin in the narrower cells, VASP's r²SCAN+rVV10 gave the saddles' heights over their two ends within 0.008 eV of this program's on average (1.0% of their mean size), and 0.04 eV at worst."], "outcome": "The top is a saddle that was converged on DFT's forces, with a negative curvature along its mode. DFT relaxations from its two sides gave the structures before and after it. Those could stop at 0.05 eV/Å, so either may be a shelf and no true minimum. It's the highest point of a path of several stages, not all of which DFT followed. The reactants are still whole on both sides of this saddle, so it only changes how they're bound. ", "top_above_the_reactants_eV": {"covered": {"rev-vdW-DF2": 2.12, "r²SCAN+rVV10": 2.04, "optB88-vdW": 1.9, "RPBE": 3.59, "range": "1.69 eV, 70% of their mean size (0.22 eV without RPBE)"}, "clean": {"rev-vdW-DF2": 0.8, "r²SCAN+rVV10": 0.65, "optB88-vdW": 0.72, "RPBE": 0.62}}, "top_above_the_free_molecule_eV": {"covered": {"rev-vdW-DF2": 1.6, "r²SCAN+rVV10": 1.45, "optB88-vdW": 1.18, "RPBE": 3.93, "range": "2.75 eV, 135% of their mean size (0.42 eV without RPBE)", "signs": "agree"}, "clean": {"rev-vdW-DF2": -0.26, "r²SCAN+rVV10": -0.51, "optB88-vdW": -0.44, "RPBE": 0.86}}, "rise_of_the_top_from_the_clean_face_eV": {"rev-vdW-DF2": 1.85, "r²SCAN+rVV10": 1.95, "optB88-vdW": 1.62, "RPBE": 3.07, "range": "1.45 eV, 68% of their mean size (0.33 eV without RPBE)", "signs": "agree"}, "rates": {"about": "By transition-state theory, at kT/h over the highest in free energy of the top and the two sides, with no tunnelling, diffusion or count of equivalent paths. Where two fragments meet, a constant is per site, and is to be multiplied by both coverages. The adsorbate's atoms vibrate harmonically on a rigid slab, with imaginary modes and those under 50 cm⁻¹ raised to that, which understates the entropy of what is loosely bound. They leave out the layer's own vibrations and the entropy of its arrangements. The products apart have no energy here, so no rise to them is counted.", "°C": [200, 300, 400], "forward": {"rev-vdW-DF2_zero_point_change_to_the_top_eV": 0.04, "rev-vdW-DF2_prefactor_over_the_top_at_300_°C_per_s": "1.6e+11", "log10_rate_constant_per_s": {"rev-vdW-DF2": [-11.8, -7.8, -5.0], "r²SCAN+rVV10": [-10.9, -7.0, -4.4], "optB88-vdW": [-9.5, -5.9, -3.4], "RPBE": [-27.5, -20.8, -16.0], "range": [18.0, 14.9, 12.6], "range_without_RPBE": [2.3, 1.9, 1.6]}}, "from_the_gas": {"about": "Of an ideal gas that is trapped at every collision, and then either leaves or takes this step, on 15 sites a nm². It assumes a free way to where the path begins, which may be a ready hole in the layer, so the real chance may be orders of magnitude lower.", "collisions_per_site_and_s_at_10_Pa": [5700.0, 5100.0, 4700.0], "log10_chance_per_collision_if_the_way_in_is_free": {"rev-vdW-DF2": [-23.4, -20.2, -17.9], "r²SCAN+rVV10": [-21.9, -18.9, -16.8], "optB88-vdW": [-19.0, -16.5, -14.8], "RPBE": [-48.3, -40.7, -35.4], "range": [29.3, 24.2, 20.6], "range_without_RPBE": [4.4, 3.7, 3.1]}}}, "in_rev-vdW-DF2": {"apart": {"Ti(C6H6)2*": "it lies clear of the slab"}, "along_the_path": {"before": {"eV_against_the_top_on_the_structures_mesh": -1.19, "parting_Ti1–C24_Å": 2.23, "bonded": "it lies clear of the slab"}, "top": {"eV_against_the_top_on_the_structures_mesh": 0.0, "parting_Ti1–C24_Å": 2.29, "bonded": "Ti to 1 Si"}, "after": {"eV_against_the_top_on_the_structures_mesh": -0.61, "parting_Ti1–C24_Å": 2.75, "bonded": "Ti to 3 Si and 1 Ti"}}, "at_the_top": {"bonds_to_the_slab_Å": {"Ti1–Si(s)": [2.9]}, "own_bonds_Å": {"Ti1–C2": 2.43, "Ti1–C4": 2.45, "C2–C4": 1.39, "Ti1–C6": 2.3, "C4–C6": 1.43, "Ti1–C8": 2.36, "C6–C8": 1.43, "Ti1–C10": 2.34, "C8–C10": 1.39, "Ti1–C12": 2.24, "C2–C12": 1.43, "C10–C12": 1.43, "Ti1–C14": 2.45, "C14–C16": 1.4, "C16–C18": 1.42, "C18–C20": 1.39, "Ti1–C22": 2.41, "C20–C22": 1.42, "Ti1–C24": 2.29, "C14–C24": 1.4, "C22–C24": 1.43}, "bader_charge_e": 0.39, "bader_charges_e": {"Ti1": 1.33, "C2": -0.09, "C4": -0.1, "C6": -0.19, "C8": -0.12, "C10": -0.13, "C12": -0.18, "C14": -0.11, "C16": -0.11, "C18": -0.04, "C20": -0.03, "C22": -0.14, "C24": -0.16}, "work_function_eV": {"the_layer_alone": 3.21, "with_it": 3.04}, "moment_of_the_cell_μB": 0.68, "wavenumbers_cm-1": "117i 72 76 79 86 88 97 127 152 169 198 244 272 288 327 385 405 420 440 572 584 589 595 610 633 701 737 777 794 816 836 839 862 911 920 933 941 962 969 983 986 996 1003 1011 1020 1097 1107 1127 1130 1136 1143 1309 1310 1339 1351 1410 1420 1423 1441 1452 1469 1514 1518 3039 3062 3063 3069 3074 3083 3085 3096 3099 3121 3133 3178", "to_the_nearest_spectators_Å": ["H7–H(l) 1.99", "H13–H(l) 2.06", "H23–H(l) 2.07"], "structure_Å": "Ti1 0.00 0.00 2.07; C2 -0.69 -1.28 4.01; H3 -1.45 -1.06 4.76; C4 0.63 -0.93 4.24; H5 0.90 -0.42 5.17; C6 1.63 -1.13 3.24; H7 2.67 -0.89 3.44; C8 1.28 -1.98 2.15; H9 2.06 -2.32 1.46; C10 -0.04 -2.33 1.91; H11 -0.29 -2.93 1.03; C12 -1.09 -1.83 2.76; H13 -2.12 -2.11 2.59; C14 0.25 2.44 2.21; H15 0.97 2.93 1.55; C16 0.55 2.19 3.56; H17 1.53 2.45 3.96; C18 -0.49 1.82 4.45; H19 -0.31 1.79 5.52; C20 -1.72 1.43 3.93; H21 -2.52 1.12 4.60; C22 -1.93 1.38 2.53; H23 -2.88 1.08 2.11; C24 -0.98 2.03 1.69; H25 -1.22 2.23 0.64; Si(s) -1.69 -0.60 -0.20; H(l) 4.20 0.11 2.66; H(l) -2.36 -4.09 2.06; H(l) -4.81 1.56 2.71"}}, "notes": ["Ti(C6H6)2* is bound differently on the clean face (Ti to 1 Si), so the two faces' values are of unlike states.", "On the clean face, the saddle's mode hardly changes the reacting Ti–C distance, so it's mainly another motion, such as a turn, a slide or an approach to the slab.", "The two faces' tops are bound in unlike ways, so their difference includes a change of path.", "In RPBE the reactant lies above the free molecule at this structure, so barriers and rates from that state mean little there."], "run_times": ["a search for a fragment's layers with the learned potential PET-MAD (222 atoms): 10,465 s on 16 vCPUs (Intel Xeon).", "anneals by molecular dynamics, and relaxations with a learned potential, and not DFT (159 atoms): 111 s on one shared H100.", "relaxations with a learned potential, and not DFT (159 atoms): 2 s on one shared H100.", "rev-vdW-DF2 relaxation of a slab in our DFT code, 5 runs (159 atoms): 265 to 1,819 s each on 16 vCPUs (AMD EPYC, Intel Xeon).", "rev-vdW-DF2 single point on a slab in our DFT code, with a search for lower electronic states, 4 runs (159 to 184 atoms): 41 to 415 s each on 16 vCPUs (AMD EPYC, Intel Xeon).", "a search for a fragment's poses with the learned potential PET-MAD (121 atoms): 1,454 s on 16 vCPUs (AMD EPYC).", "a search for a step's saddles with the learned potential PET-MAD, 2 runs (121 to 184 atoms): 2,450 to 11,355 s each on 16 vCPUs (AMD EPYC).", "a search for a fragment's poses among spectators with the learned potential PET-MAD (184 atoms): 1,332 s on 16 vCPUs (Intel Xeon).", "rev-vdW-DF2 search for a saddle and its ends in our DFT code, with the learned potential PET-MAD choosing the steps (184 atoms): 3,592 s on 16 vCPUs (AMD EPYC).", "r²SCAN+rVV10 single point on a slab in our DFT code, with a search for lower electronic states, 2 runs (159 to 184 atoms): 133 to 409 s each on 16 vCPUs (AMD EPYC, Intel Xeon).", "optB88-vdW single point on a slab in our DFT code, with a search for lower electronic states, 2 runs (159 to 184 atoms): 166 to 307 s each on 16 vCPUs (Intel Xeon).", "RPBE single point on a slab in our DFT code, with a search for lower electronic states, 2 runs (159 to 184 atoms): 76 to 216 s each on 16 vCPUs (Intel Xeon).", "rev-vdW-DF2 force constants of an adsorbate by finite differences in our DFT code, 5 runs (184 atoms): 1,189 to 3,663 s each on 16 vCPUs (AMD EPYC, Intel Xeon)."]}